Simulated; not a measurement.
{"formula": "SrCuF4", "space_group": "Cmc2_1", "property": "electronic permittivity and Born charges", "method": {"name": "HSE06 perturbation theory, with the ions held, on the structure from r²SCAN, in its magnetic order and averaged over that order's domains", "program": "dft", "known_error": "In our tests of HSE06 on 15 magnetic insulators, beside four in which it gave no value or didn't finish, the electronic permittivity was typically 6% from the measured one, and no crystal's mean error was much over 10%, except in two compounds of Eu, whose values were 20 and 51% too high."}, "notes": ["The indices and the reflectance, at normal incidence, hold well below the gap and above the vibrations, and the polarisability is by Clausius and Mossotti's relation. A single permittivity is a mean over directions, and the single index and the reflectance follow from the mean electronic permittivity. The principal indices are listed lowest first, and the birefringence is their spread.", "Tensors have x along a and y in the plane of a and b, and a Born tensor is that of the atom at its site's listed position, with a row for each direction of the field. An element's sites are numbered in the structure's order.", "The structure's stability wasn't tested in HSE06.", "The remaining notes are on the crystal's structure and ground state.", "r²SCAN can choose the wrong magnetic order, or give one to a crystal that really has none."], "caution": "Some of these results are doubtful; see the notes after them.", "structure": {"cell": {"a": 3.912, "b": 14.409, "c": 5.801}, "sites": [["Sr", "4a", 0, 0.1611, 0], ["Cu", "4a", 0, 0.4172, 0.0581], ["F", "4a", 0, 0.0812, 0.5852], ["F", "4a", 0, 0.3053, 0.2346], ["F", "4a", 0, 0.3242, 0.7627], ["F", "4a", 0, 0.4635, 0.4361]], "relaxed_in": "r²SCAN", "starting_structure": "a calculated one from the Open Quantum Materials Database"}, "values": {"electronic_permittivity": 2.29, "refractive_index": 1.51, "principal_refractive_indices": [1.49, 1.505, 1.548], "birefringence": 0.057, "reflectance_below_the_gap": 0.042, "electronic_polarisability_Å3_per_formula_unit": 5.88, "electronic_permittivity_tensor": [[2.4, 0, 0], [0, 2.26, 0], [0, 0, 2.22]], "born_charges_e": [{"site": "Sr", "mean": 2.47, "tensor": [[2.6, 0, 0], [0, 2.36, 0.22], [0, 0.09, 2.45]]}, {"site": "Cu", "mean": 2.13, "tensor": [[2.28, 0, 0], [0, 2.16, -0.1], [0, -0.15, 1.96]]}, {"site": "F1", "mean": -1.12, "tensor": [[-1.81, 0, 0], [0, -0.7, -0.04], [0, -0.06, -0.86]]}, {"site": "F2", "mean": -1.16, "tensor": [[-1.0, 0, 0], [0, -1.33, 0.03], [0, 0.04, -1.14]]}, {"site": "F3", "mean": -1.22, "tensor": [[-1.18, 0, 0], [0, -1.11, -0.05], [0, -0.11, -1.36]]}, {"site": "F4", "mean": -1.11, "tensor": [[-0.89, 0, 0], [0, -1.38, -0.26], [0, -0.3, -1.05]]}]}, "ground_state": {"method": "r²SCAN", "program": "dft", "energy_above_hull_meV_per_atom": 42, "magnetic_order": "antiferromagnetic"}, "notes_on_the_results": {"notes": ["Where the gap without exact exchange is narrow or closed, as it is here, HSE06's electronic permittivity can be far off.", "The remaining notes are on the crystal's structure and ground state.", "The crystal's relaxation moved far from the starting structure.", "The crystal lies 42 meV per atom above another structure of this formula, a measured one (COD 1534089) in space group I4/mcm.", "Without a U, the gap in r²SCAN of a compound with moments on an open d shell can be several times too narrow."]}, "run_times": {"this_property": ["HSE06 single point (24 atoms, 24 k-points, spin-polarised): 86 s on 16 vCPUs (Intel Xeon).", "HSE06 DFPT permittivity and Born charges with their ground state (24 atoms, 24 k-points, further k-points of its own for the field's response, spin-polarised): 11 min on 32 vCPUs (Intel Xeon).", "Together these used 6.2 vCPU-hours."]}}